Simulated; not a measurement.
{"formula": "Fe2TiSi", "space_group": "Fm-3m", "property": "self-trapping of a carrier as a small polaron", "of": {"carrier": "hole"}, "method": {"name": "r²SCAN supercell at one k-point, searched from several distortions in PBEsol, with the carrier's self-interaction avoided by taking its energy from an orbital of the distorted, neutral cell and its forces from a run with a twentieth of it", "program": "VASP 6.6.1, with our DFT code for the permittivities", "known_error": "In 34 cases in oxides and halides, of which only three were free holes, it agreed with measurement on whether a carrier traps itself."}, "notes": ["A starting distortion around a single atom was calculated for Fe and Si, and for no other element. The ions of Fe are kept low-spin, and the method hasn't been tested on them.", "The remaining notes are on the crystal's structure and ground state.", "In an intermetallic compound, boride, carbide or silicide of a transition metal, the gap in r²SCAN can be too wide as well as too narrow."], "values": {"trapping_energy_eV": 0.0}, "structure": {"cell": {"a": 5.644}, "sites": [["Fe", "8c", 0.25, 0.25, 0.25], ["Ti", "4a", 0, 0, 0], ["Si", "4b", 0.5, 0.5, 0.5]], "relaxed_in": "r²SCAN", "starting_structure": "a calculated one from the Materials Cloud three-dimensional crystals database, as copied in the data set Massive Atomic Diversity"}, "ground_state": {"method": "r²SCAN", "program": "our DFT code", "energy_above_hull_meV_per_atom": 0, "magnetic_order": "none"}, "notes_on_the_results": {"notes": ["The supercell has 64 atoms, and its images lie 9.8 Å apart. In that cell, at one mean-value k-point, away from Γ, VASP relaxed four starting distortions with PBEsol, in which none bound the hole, and then the likeliest of them with r²SCAN. In r²SCAN, at that k-point, the undistorted cell's highest filled orbital is 89% on Fe and 10% on Ti, counting only what lies within spheres about the atoms.", "No self-trapped hole was found. From the likeliest starting structure it spread too far to count as localised in both functionals, even when the forces that it exerts on the atoms were artificially increased. So the trapping energy is given as 0. A large polaron, wider than the cell, isn't ruled out."]}, "run_times": {"this_property": ["Our DFT code, r²SCAN single point (4 atoms, 6×6×6 k-mesh): 4 s on 4 vCPUs (AMD EPYC).", "Our DFT code, r²SCAN DFPT Γ-point phonons, permittivity and Born charges with their ground state (4 atoms, 8×8×8 k-mesh, further k-points of its own for the field's response): 17 s on 4 vCPUs (AMD EPYC)."]}}